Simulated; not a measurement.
{"formula": "Sn3TeSe8", "space_group": "R-3m", "property": "point defect", "of": {"defect": "Sb on Te's site"}, "method": {"name": "HSE06 supercell at one k-point, with the atoms held where r²SCAN+rVV10 left them after a search in PBEsol, and corrected for its size", "program": "VASP 6.6.1, with our DFT code for the band gap and the permittivities, and pydefect 0.10.1 for the correction", "known_error": "Twenty donors' levels were 0.13 eV from measured ones on average, but the eight deeper than 0.1 eV were 0.3 off and the worst 1.2; those tests had no host whose gap r²SCAN closes."}, "notes": ["Only the nearest neighbours are listed, so longer bonds may be left out."], "caution": "Some of these results are doubtful; see the notes after them.", "values": {"host_band_gap_eV": 0.3, "stable_charges": [1, 0], "further_charges_may_be_stable": true, "transition_levels": [{"charges": "+1/0", "above_valence_band_eV": null, "below_conduction_band_eV": null}]}, "structure": {"cell": {"a": 7.705, "c": 18.905}, "sites": [["Sn", "9d", 0.5, 0, 0.5], ["Te", "3b", 0, 0, 0.5], ["Se", "6c", 0, 0, 0.2492], ["Se", "18h", 0.1618, 0.8382, 0.0815]], "relaxed_in": "r²SCAN+rVV10", "starting_structure": "a calculated one from the Alexandria database"}, "ground_state": {"method": "r²SCAN+rVV10", "program": "our DFT code", "energy_above_hull_meV_per_atom": 14, "magnetic_order": "none"}, "notes_on_the_results": {"notes": ["Charges from +1 to −1 were calculated, in a supercell of 48 atoms whose images lie 10.9 Å apart. There, at one mean-value k-point, away from Γ, VASP relaxed seven defect structures with PBEsol, and then, with r²SCAN+rVV10, the best at each charge that the defect held. A relaxation stops, often at its first step in the second functional, once it is predicted to gain under 4 meV more in the first or 8 meV in the second, and that gain is counted. One that runs out of steps may have up to 50 meV left. The size correction (after Kumagai and Oba) uses a static permittivity of 7 to 35 by axis, from our DFT code's perturbation theory with r²SCAN. That functional gives this crystal next to no gap, so the permittivity is a rough one, from a coarse k-mesh that avoids the points of high symmetry.", "VASP then ran HSE06 on three of the defect's structures and on the perfect cell, with the atoms held. Those are the states that were stable in r²SCAN or might become so, and the hybrid hasn't tested any other charge. The valence-band top is the perfect cell's highest level, moved by r²SCAN's step from its k-point to the true top, and the gap of 0.3 eV is HSE06's by our DFT code. Spin–orbit coupling is left out, and may narrow that gap by up to a few tenths of an eV.", "As the Fermi level rises through the gap, the defect's charge goes from +1 to 0. (+1/0) isn't settled: at a charge of 0, not every starting structure settled in the search for a distortion that traps its electron. It isn't known whether the defect can turn negative.", "Counting from the valence-band top, the study from r²SCAN+rVV10's energies, in the same gap, has (+1/0) not settled.", "At a charge of +1, it has 6 Se at 2.70 Å, where Te had 6 Se at 2.80 Å.", "These further numbers aren't settled. By HSE06's own states, at +1, 0 and −1, (+1/0) lies 0.15 eV inside the conduction band.", "In r²SCAN+rVV10 the crystal's bands meet or nearly do, so its step to the valence-band top is rough.", "The remaining notes are on the crystal's structure and ground state.", "The crystal's relaxation began in space group C2/m with 12 atoms in the primitive cell, and ended within 0.03 Å of the higher symmetry of space group R-3m.", "The ground state's bands, in r²SCAN+rVV10, touch or overlap only slightly, and that functional can close a real gap."]}, "run_times": {"this_property": ["Our DFT code, r²SCAN single point, 2 runs (12 atoms): 13 s (3×3×3 k-mesh) and 33 s (5×5×5 k-mesh) on 4 vCPUs (Intel Xeon).", "Our DFT code, r²SCAN single point (12 atoms, 300 k-points): 24 s on 16 vCPUs (Intel Xeon).", "Our DFT code, r²SCAN single point with band energies, 3 runs (12 atoms, 5×5×5 k-mesh): from 11 s (bands at 30 k-points) to 26 s (bands at 240 k-points) on 16 vCPUs (Intel Xeon), summing to 50 s.", "Our DFT code, r²SCAN single point with band energies (12 atoms, 4×4×4 k-mesh, bands at 4 k-points): 20 s on 4 vCPUs (Intel Xeon).", "Our DFT code, HSE06 single point with band energies (12 atoms, 48 k-points, bands at 2 k-points): 3.5 min on 16 vCPUs (Intel Xeon).", "Our DFT code, r²SCAN DFPT permittivity and Born charges with their ground state (12 atoms, 3×3×3 k-mesh): 4.4 min on 16 vCPUs (Intel Xeon).", "Our DFT code, r²SCAN DFPT Γ-point phonons with their ground state (12 atoms, 3×3×3 k-mesh): 14 min on 16 vCPUs (Intel Xeon).", "pydefect, finite-size charge corrections, 9 runs: 2 to 4 s each on 4 vCPUs, summing to 21 s.", "Its runs, timed or not, include those on the perfect crystal, and the semilocal search for the defect's structures."]}}